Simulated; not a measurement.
{"formula": "Na4ThS4", "space_group": "C2/m", "property": "electric field gradients and quadrupole couplings", "method": {"name": "r²SCAN+rVV10", "program": "dft", "known_error": "In our tests on 74 crystals, 83 quadrupole couplings of various elements lay typically 10% from the measured ones, and within 25% four times in five, though small ones can be far off."}, "notes": ["The gradients are for atoms at rest. Vzz is the tensor's principal value of largest size. A coupling is the size of eQVzz/h, for the isotope's tabulated quadrupole moment Q (Stone, IAEA, INDC(NDS)-0833, 2021). A site's number counts its element's sites in the structure's order.", "Spin–orbit coupling is left out, which can move the gradients at and beside Th. In our tests it moved some heavy elements' by next to nothing, and Bi's in Bi₂Se₃ by over half.", "We haven't compared a gradient at Th with measurement, so the known error doesn't cover it.", "The remaining notes are on the crystal's structure and ground state.", "The gap in r²SCAN+rVV10 is typically 20 to 30% too narrow, by our tests."], "values": {"sites": {"Na1": {"Vzz_1e21_V_per_m2": 0.86, "asymmetry": 0.32, "Vzz_axis": "towards a neighbouring S", "isotope": "23Na", "quadrupole_coupling_size_MHz": 2.17, "highest_NQR_line_MHz": 1.1}, "Na2": {"Vzz_1e21_V_per_m2": -0.99, "asymmetry": 0.63, "Vzz_axis": "towards a neighbouring S", "isotope": "23Na", "quadrupole_coupling_size_MHz": 2.5, "highest_NQR_line_MHz": 1.33}, "Th": {"Vzz_1e21_V_per_m2": 16.9, "asymmetry": 0.77, "isotope": "229Th", "quadrupole_coupling_size_MHz": 1268, "highest_NQR_line_MHz": 349}, "S1": {"Vzz_1e21_V_per_m2": 1.03, "asymmetry": 0.0, "isotope": "33S", "quadrupole_coupling_size_MHz": 1.73, "highest_NQR_line_MHz": 0.864}, "S2": {"Vzz_1e21_V_per_m2": -0.97, "asymmetry": 0.5, "isotope": "33S", "quadrupole_coupling_size_MHz": 1.64, "highest_NQR_line_MHz": 0.852}}}, "structure": {"cell": {"a": 13.54, "b": 4.158, "c": 9.911, "beta": 122.08}, "sites": [["Na", "4i", 0.2035, 0, 0.8183], ["Na", "4i", 0.3622, 0, 0.6089], ["Th", "2a", 0, 0, 0], ["S", "4i", 0.212, 0, 0.2848], ["S", "4i", 0.4207, 0, 0.1134]], "relaxed_in": "r²SCAN+rVV10", "starting_structure": "a calculated one from the Alexandria database"}, "ground_state": {"method": "r²SCAN+rVV10", "program": "dft", "energy_above_hull_meV_per_atom": 49, "magnetic_order": "none"}, "run_times": {"this_property": ["r²SCAN+rVV10 single point with electric field gradients (9 atoms, 180 k-points): 30 s on 4 vCPUs (Intel Xeon)."]}}